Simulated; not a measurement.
{"formula": "K2LiAl3F12", "space_group": "R-3m", "property": "relaxed structure and formation energy", "method": {"name": "r²SCAN", "program": "dft", "known_error": "On oxides and halides in our tests, it missed measured formation enthalpies by 0.07 eV per atom and volumes by 1% on average. Its competing phases and elements may have used any of our builds. Put on one zero, their energies agreed within 0.13 meV per atom in nine of ten, but about one magnetic run in fifty ended in another state."}, "notes": ["A learned potential took the relaxation's first steps, and DFT finished it. No distortion of lower symmetry was looked for, except any that an order of spins or orbitals brings, so the crystal may be unstable against one.", "The hull is built from a list of measured and predicted phases of these elements, in the same method. Most of those were relaxed by a learned potential and then loosely by DFT, which in a few left the potential's cell as it was.", "A label such as F1 counts that element's sites, in the structure's order.", "The formation energy is relative to bcc K, bcc Li, fcc Al and F₂ molecules.", "Our list of phases has no other structure of this formula, so none was compared.", "The gap of a halide in r²SCAN is typically 25 to 35% too narrow, by our tests."], "structure": {"cell": {"a": 6.922, "c": 16.924}, "sites": [["K", "6c", 0, 0, 0.3629], ["Li", "3a", 0, 0, 0], ["Al", "9d", 0.5, 0, 0.5], ["F", "18h", 0.1266, 0.8734, 0.1808], ["F", "18h", 0.1437, 0.8563, 0.9357]], "relaxed_in": "r²SCAN", "before_relaxation": {"source": "a calculated one from the Alexandria database", "space_group": "R-3m", "cell": {"a": 7.031, "c": 17.181}, "sites": [["K", "6c", 0, 0, 0.3636], ["Li", "3a", 0, 0, 0], ["Al", "9d", 0.5, 0, 0.5], ["F", "18h", 0.1266, 0.8734, 0.1793], ["F", "18h", 0.1461, 0.8539, 0.9357]]}}, "values": {"formation_energy_eV_per_atom": -3.639, "energy_above_hull_meV_per_atom": 22, "cohesive_energy_eV_per_atom": 5.01, "band_gap_eV": 7.64, "gap_is_direct": false, "least_direct_gap_eV": 7.84, "density_g_per_cm3": 2.8, "volume_Å3_per_atom": 13.01, "magnetic_order": "none", "dimensions_of_bonding": 3, "is_polar": false, "nearest_neighbours_Å": {"Al–F": 1.75, "Li–F": 2.04, "K–F": 2.77}, "neighbours": {"K": "6 F (3 at 2.77 and 3 at 3.24 Å) [9 more F at 3.44 to 3.52 Å]", "Li": "6 F at 2.04 Å [LiF₆ octahedron, angles 86 to 94°]", "Al": "6 F (2 at 1.75 and 4 at 1.82 Å) [AlF₆ octahedron]", "F1": "2 Al at 1.82 Å (143° apart) and 1 K at 3.24 Å", "F2": "1 Al at 1.75 Å, 1 Li at 2.04 Å and 1 K at 2.77 Å"}, "shortest_distances_of_other_pairs_Å": {"Li–Al": 3.46, "Al–Al": 3.46, "K–Al": 3.88}, "lowest_mixture_of_other_formulas": [{"formula": "K2LiAlF6", "space_group": "Fm-3m", "share_of_atoms": 0.556, "formation_energy_eV_per_atom": -3.493, "structure_is_from": "the Materials Project"}, {"formula": "AlF3", "space_group": "R-3c", "share_of_atoms": 0.444, "formation_energy_eV_per_atom": -3.87, "structure_is_from": "the Materials Project"}], "energy_above_that_mixture_meV_per_atom": 22}, "notes_on_the_results": {"notes": ["Through its 6 F, Li shares corners with 6 Al. Through its 6 F, Al shares corners with 2 Li and 4 Al (Al–F–Al 143°). That count leaves out K.", "No moments survive from a start with parallel spins.", "The band gap is indirect, from the zone-boundary point k = (0, 0.5, 1) to Γ. The least direct gap lies at Γ. Here k is in the reciprocal axes of the conventional cell."]}, "run_times": {"relaxation_and_ground_state": ["The learned potential PET-MAD, first guess at the structure, which DFT may not use (18 atoms): 16 s on 4 vCPUs (Intel Xeon).", "r²SCAN single point, 2 runs (18 atoms): 8 s (6×6×6 k-mesh) and 13 s (50 k-points, spin-polarised) on 4 vCPUs.", "r²SCAN relaxation (18 atoms, 50 k-points, 5 steps): 12 s on 4 vCPUs (Intel Xeon).", "r²SCAN single point with band energies, 3 runs (18 atoms, 50 k-points): from 6 s (bands at 32 k-points) to 9 s (bands at 16 k-points) on 4 vCPUs, summing to 21 s.", "Together these used 4.7 vCPU-minutes."]}}